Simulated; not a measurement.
{"what": "the Si 2p and O 1s XPS lines at a defect", "defect": "a vacancy of Si", "place": "1.0 Å into the Si from interface 1, Si(110) under SiO₂", "stack": "SiO₂ on Si(110)", "series": ["XPS lines: the Si vacancy in a stack of SiO₂ on Si(110), by its depth at interface 1, Si(110) under SiO₂"], "model": "The clean cell has 231 atoms and is 10.9 × 11.5 Å in the plane. It repeats 19 Å of Si and 12 Å of amorphous SiO₂, with no vacuum. In the plane the Si has r²SCAN's lattice constant (a = 5.444 Å). The film is one small, fully bonded network of about 2.3 g/cm³, which stands in for the glass. The channel's atoms with one, two and three bonds to O number 10, 1 and 0 at interface 1, and 10, 0 and 0 at interface 2. The cell is one of 48 networks that were annealed by switching bonds under a model of springs, with six H atoms on chosen sorts of site. The learned potential PET-MAD relaxed the lowest, and r²SCAN chose among eight for a low energy, a clean gap, a small field in the channel and a usual density. The cell was aged until 47 anneals and pushes with PET-MAD proposed nothing that r²SCAN put 0.01 eV lower. r²SCAN then relaxed its atoms and its period. A real interface has many local structures, and this is only one.", "method": "XPS binding energies by ΔSCF in VASP 6.6.1, with plane waves to 420 eV and PAW potentials, in the screened hybrid HSE06, the meta-GGA r²SCAN and the GGA PBEsol, each self-consistent. A binding energy is the total energy with one core electron taken from one atom, less the ground state's, with the atoms held. The valence electrons relax about the hole. The hole is spherical and has no spin, and the other core electrons are frozen, so there are no multiplets, spin–orbit splittings, satellites or widths. The structures were relaxed beforehand in our DFT code's HSE06. The runs have the one k-point (¼, ¼, ¼). The electron leaves the cell, and the hole's periodic images are removed by this study's own solution of Komsa and Pasquarello's model, with the layers' calculated optical permittivities. That leaves a lone hole at its nearest interface, with the thick layer on each side going on for ever, and with any layer of under 8.5 Å between them as it is. No layer has free carriers. The defect has the lowest form that a search found near its site, from starts that were built by rule or proposed by learned potentials. It's named as it was built, and its bonds show what it became. Only a few of the added and near atoms have a hole. Most near ones were picked for a bond to an added atom or for the largest change of their potential in our DFT code, so they aren't typical. Each charge has the spin that a search for lower electronic states found in our DFT code, and keeps it with the hole. Of the charges that stayed at the defect, those given are up to three that HSE06 has lowest as the Fermi level crosses the gap of Si, with the one at its top, and the neutral one of a bare O vacancy. None under −4 was tried, and those over +4 only for some impurities and added protons. The defect's own images are removed by that model too, with static permittivities, and its cell is lined up with the clean stack at the far atoms. The PAW files are H, O and Si_GW. VASP's warning from BRMIX comes once, as a charged cell's run starts from neutral atoms' densities, and is harmless there. Where mixing didn't settle, a run went on by direct minimisation, and any error from FEXCP is that first try's.", "known_errors": "Against measurements, this study's HSE06 values (r²SCAN's at metals) were off on average by 0.32 eV (28.4%) in 55 shifts of atoms at interfaces or defects (with the right sign in 50 of the 51 of 0.3 eV or more), 0.33 eV (12.1%) in 16 shifts between layers (with the right sign in 16 of the 16 of 0.3 eV or more) and 0.42 eV (42% of a typical shift of 1 eV) in 38 lines counted from another element's or from a metal's Fermi level. Our marks are 25% with nine right signs in ten for each of the first two groups, and 0.5 eV for the third. By those, the first misses. Without GeO₂'s values, whose miss led us to change Ge's PAW file, the first group was 0.29 eV (26.6%) off, and the first misses. 49 more measured values have no calculated one. A measured peak's assignment to a bonding is itself often inferred, and some were measured on another shell, as Ga's and Ge's 3d. Of the shifts in the first two groups, Si's 36 were 0.20 eV (10.8%) off; O's 12 were 0.50 eV (32.1%) off. As a test of the frozen core, HSE06's shifts between gas molecules were set against all-electron ΔSCF in PySCF: Si 2p was, on average over 5 shifts, 0.26 eV (12%) too large; O 1s was, on average over 15 shifts, 0.02 eV (1%) off. In r²SCAN, a cell of twice the area moved six shifts in three clean stacks by up to 0.04 eV (4% of a shift of 1 eV), and a 4 × 4 mesh of k-points by up to 0.01. A shift between two layers includes this model's interface dipole. Its error can only be judged from the band offsets, which have the functional's own error too. In our DFT code's HSE06 its barrier for holes from Si into amorphous SiO₂, as a mean over its interfaces, is 0.91 eV (20%) under the median of 4 laboratories' measurements. Over this study's defects the size checks average 0.02, 0.03 and 0.07 eV at charges 0, ±1 and ±2 (about 9, 3 and 6% of the initial-state changes), though far-reaching forms have none. At ±3 and ±4, where few have one, the correction for the defect's images averages 0.4 eV (25%). No higher charge has one, so those are the least sure. ", "notes": ["With the defect in charge +1, O161 lies 1.5 Å from its own site in the clean stack.", "With the defect in charge 0, O161 lies 1.3 Å from its own site in the clean stack.", "An unpaired electron splits the lines of the atoms that it lies on, and the values are of the mean.", "No value is given where the far atoms' levels don't move as a lone hole would move them, so that its images can't be removed. That is so in PBEsol for Si119 in charge +1.", "No value is given where the hole pulls an empty level under the filled ones, and draws electrons into it, which sudden photoemission need not do. That is so in PBEsol for O161 in charge +1, and in HSE06, r²SCAN and PBEsol for Si117 in charge +1."], "conventions": "A shift is positive where the binding energy is higher, and counts from a layer's mean line in the clean stack: Si 2p from that of the Si and O 1s from that of the amorphous SiO₂. A mean line is that of the layer's regular inner atoms, with their mean initial state and the mean screening of up to three of them. A shift's initial-state part is that of the core's Kohn–Sham level in the ground state, and its final-state part is the rest, which comes from how the hole is screened. Each binding energy is calculated as a difference from the same line in a gas, and put on an absolute scale by the measured Si 2p at 107.3 eV in SiH₄ (as given in Ozaki, arXiv:1607.05544, 2016) and O 1s at 539.9 eV in H₂O (as given in Huang, J. Chem. Theory Comput., 20, 7990, 2024). A shift uses no measured value. The valence edge of Si is its bulk's, at the layer's middle in the clean stack, in each functional's own bands, and a crystal's includes spin–orbit coupling. Its distance from this cell's last filled level is our DFT code's, with r²SCAN's for PBEsol. A measurement from the Fermi level is higher by that level's height over the edge. An IAO charge is an atom's charge in our DFT code's intrinsic atomic orbitals, in HSE06, without the hole. Atoms keep their numbers in the clean stack. A depth counts from the plane that divides two layers, which an interface's own atoms can lie on either side of. Both interfaces are Si(110) under SiO₂. Added atoms follow the last. A change is an atom's binding energy with the defect, less its own in the clean stack. Places in Å count from the defect's centre, with z across the layers. A size check is what a cell of twice the area, relaxed again, would add to a line's initial-state part, going by the potential at that atom in our DFT code's HSE06. The values don't include it.", "mean_lines_of_the_clean_stack": [{"line": "Si 2p", "layer": "Si", "inner_atoms": 72, "of_which_a_hole_counts_in_the_mean": 1, "shift_eV": "the zero", "Si 2p binding energy from the valence edge of Si, eV": {"HSE06": 99.14, "r²SCAN": 99.28, "PBEsol": 99.59}, "standard_deviation_of_their_initial_state_shifts_in_PBEsol_eV": 0.04, "slope_of_the_layer's_initial_state_shifts_along_z_in_PBEsol_eV_per_nm": 0.02, "part of the line that is screening by the other layers, in the continuum model, eV": 0.02}, {"line": "Si 2p", "layer": "amorphous SiO₂", "inner_atoms": 17, "of_which_a_hole_counts_in_the_mean": 3, "shift_eV": {"HSE06": 3.9, "r²SCAN": 4.02, "PBEsol": 3.65}, "Si 2p binding energy from the valence edge of Si, eV": {"HSE06": 103.04, "r²SCAN": 103.3, "PBEsol": 103.24}, "standard_deviation_of_their_initial_state_shifts_in_PBEsol_eV": 0.13, "slope_of_the_layer's_initial_state_shifts_along_z_in_PBEsol_eV_per_nm": 0.04, "part of the line that is screening by the other layers, in the continuum model, eV": -0.26}, {"line": "O 1s", "layer": "amorphous SiO₂", "inner_atoms": 34, "of_which_a_hole_counts_in_the_mean": 3, "shift_eV": "the zero", "O 1s binding energy from the valence edge of Si, eV": {"HSE06": 532.06, "r²SCAN": 532.38, "PBEsol": 532.55}, "standard_deviation_of_their_initial_state_shifts_in_PBEsol_eV": 0.11, "slope_of_the_layer's_initial_state_shifts_along_z_in_PBEsol_eV_per_nm": 0.04, "part of the line that is screening by the other layers, in the continuum model, eV": -0.22}], "the_same_atoms_in_the_clean_stack": [{"atom": "Si119", "place": "1.1 Å into the Si from interface 1", "bonds_angstrom": {"O186": 1.661, "Si97": 2.295, "Si117": 2.342, "Si112": 2.347}, "iao_charge": 0.49, "Si 2p shift, eV": {"HSE06": 0.65, "r²SCAN": 0.66, "PBEsol": 0.57}, "parts_of_PBEsol's_shift_eV": {"initial_state": 0.19, "final_state": 0.38}}, {"atom": "O161", "place": "0.2 Å into the amorphous SiO₂ from interface 1", "bonds_angstrom": {"Si137": 1.621, "Si112": 1.65}, "bond_angles_degrees": [137], "iao_charge": -0.91, "O 1s shift, eV": {"HSE06": -1.09, "r²SCAN": -1.1, "PBEsol": -1.1}, "parts_of_PBEsol's_shift_eV": {"initial_state": -0.03, "final_state": -1.07}}, {"atom": "Si117", "place": "1.1 Å into the Si from interface 1", "bonds_angstrom": {"O205": 1.654, "Si106": 2.314, "Si119": 2.342, "Si113": 2.349}, "iao_charge": 0.53, "Si 2p shift, eV": {"HSE06": 0.68, "r²SCAN": 0.7, "PBEsol": 0.61}, "parts_of_PBEsol's_shift_eV": {"initial_state": 0.23, "final_state": 0.38}}], "with_the_defect": [{"charge": "+1", "net_spin_moment_mu_B": 1, "hirshfeld_spins_in_dft's_HSE06": {"Si101": 0.54}, "Fermi levels at which our DFT code's HSE06 has it lowest of the charges that stayed at the defect, in eV over the valence edge of Si where that layer comes nearest, in a gap of 1.13 eV": [0.0, 0.11], "place": "1.0 Å into the Si from interface 1", "new_bonds_angstrom": {"Si109–Si154": 2.44, "Si119–O161": 1.64, "Si119–O197": 1.62}, "broken_bonds_angstrom": {"Si117–Si119": 3.83, "Si154–O197": 3.39}, "atoms_with_a_hole": [{"atom": "Si119", "which": "1.8 Å from the defect's centre", "place": "0.6 Å into the Si from interface 1", "bonds_angstrom": {"O186": 1.62, "O197": 1.623, "O161": 1.641, "Si97": 2.426}, "iao_charge": 1.46, "Si 2p shift, eV": {"HSE06": 3.16, "r²SCAN": 3.18}, "change_eV": {"HSE06": 2.51, "r²SCAN": 2.52}, "size_check_eV": 0.06}, {"atom": "O161", "which": "1.6 Å from the defect's centre", "place": "0.5 Å into the Si from interface 1", "bonds_angstrom": {"Si137": 1.63, "Si119": 1.641}, "bond_angles_degrees": [141], "iao_charge": -0.92, "O 1s shift, eV": {"HSE06": -0.15, "r²SCAN": -0.24}, "change_eV": {"HSE06": 0.94, "r²SCAN": 0.86}, "size_check_eV": 0.09}, {"atom": "Si117", "which": "4.4 Å from the defect's centre", "place": "1.2 Å into the Si from interface 1", "bonds_angstrom": {"O205": 1.613, "Si106": 2.251, "Si113": 2.293}, "bond_angles_degrees": [113, 118, 129], "iao_charge": 0.81, "size_check_eV": 0.11}], "near_atoms_angstrom": {"O161": [-0.23, 1.49, 0.53], "O197": [1.43, -0.48, 0.74], "Si119": [1.36, 1.11], "Si101": [-1.57, -0.16, -1.96], "Si109": [1.67, -2.08, 0.4], "Si137": [-1.3, 2.2, 1.54], "O186": [2.15, 1.96, 1.56], "Si97": [2.47, 1.63, -1.67], "O179": [-2.83, 1.76, 1.23], "Si118": [-0.13, -3.6, 0.09], "O166": [-0.9, 1.92, 3.05], "Si89": [-0.13, -0.18, -3.77], "Si100": [2.69, -2.12, -1.74], "Si98": [-2.92, 1.74, -1.92], "Si102": [-2.92, -2.05, -1.87], "O170": [-3.18, -2.17, 1.41], "O193": [-1.03, -3.69, 1.46], "Si117": [-0.57, 4.36, -0.19]}, "PBEsol's initial-state changes of the near atoms' lines, with no hole, eV": {"O161 1s": 0.66, "O197 1s": 0.52, "Si119 2p": 1.57, "Si101 2p": 0.28, "Si109 2p": 0.47, "Si137 2p": 0.77, "O186 1s": 0.36, "Si97 2p": 0.6, "O179 1s": 0.59, "Si118 2p": 0.51, "O166 1s": 0.59, "Si89 2p": 0.25, "Si100 2p": 0.21, "Si98 2p": 0.24, "Si102 2p": 0.12, "O170 1s": 0.24, "O193 1s": 0.3}}, {"charge": "0", "net_spin_moment_mu_B": 0, "Fermi levels at which our DFT code's HSE06 has it lowest of the charges that stayed at the defect, in eV over the valence edge of Si where that layer comes nearest, in a gap of 1.13 eV": [0.11, 1.12], "place": "1.0 Å into the Si from interface 1", "new_bonds_angstrom": {"Si101–Si109": 2.49, "Si107–Si109": 2.49, "Si118–O197": 1.63, "Si119–O161": 1.68}, "broken_bonds_angstrom": {"Si107–Si118": 3.46, "Si109–O197": 3.27}, "atoms_with_a_hole": [{"atom": "Si119", "which": "2.4 Å from the defect's centre", "place": "0.9 Å into the Si from interface 1", "bonds_angstrom": {"O186": 1.642, "O161": 1.676, "Si117": 2.353, "Si97": 2.372}, "iao_charge": 0.99, "Si 2p shift, eV": {"HSE06": 1.68, "r²SCAN": 1.71, "PBEsol": 1.51}, "parts_of_PBEsol's_shift_eV": {"initial_state": 0.87, "final_state": 0.64}, "change_eV": {"HSE06": 1.03, "r²SCAN": 1.05, "PBEsol": 0.94}, "parts_of_PBEsol's_change_eV": {"initial_state": 0.68, "final_state": 0.26}, "size_check_eV": -0.04}, {"atom": "O161", "which": "1.5 Å from the defect's centre", "place": "0.3 Å into the Si from interface 1", "bonds_angstrom": {"Si137": 1.655, "Si119": 1.676}, "bond_angles_degrees": [120], "iao_charge": -0.91, "O 1s shift, eV": {"HSE06": -0.86, "r²SCAN": -0.88, "PBEsol": -0.89}, "parts_of_PBEsol's_shift_eV": {"initial_state": 0.26, "final_state": -1.15}, "change_eV": {"HSE06": 0.23, "r²SCAN": 0.22, "PBEsol": 0.21}, "parts_of_PBEsol's_change_eV": {"initial_state": 0.29, "final_state": -0.08}, "size_check_eV": -0.05}, {"atom": "Si117", "which": "4.1 Å from the defect's centre", "place": "1.0 Å into the Si from interface 1", "bonds_angstrom": {"O205": 1.673, "Si113": 2.318, "Si106": 2.34, "Si119": 2.353}, "iao_charge": 0.47, "Si 2p shift, eV": {"HSE06": 0.65, "r²SCAN": 0.66, "PBEsol": 0.57}, "parts_of_PBEsol's_shift_eV": {"initial_state": 0.21, "final_state": 0.36}, "change_eV": {"HSE06": -0.03, "r²SCAN": -0.04, "PBEsol": -0.03}, "parts_of_PBEsol's_change_eV": {"initial_state": -0.02, "final_state": -0.01}, "size_check_eV": -0.2}], "near_atoms_angstrom": {"O161": [-0.2, 1.27, 0.67], "Si109": [0.09, -2.09, -0.92], "Si101": [-1.4, -0.37, -1.91], "Si119": [1.16, 2.1, 0.14], "Si137": [-1.33, 2.06, 1.59], "O186": [2.29, 1.96, 1.33], "Si97": [2.46, 1.7, -1.8], "O179": [-2.86, 1.61, 1.28], "Si118": [0.5, -3.4, 0.89], "Si100": [2.34, -2.08, -1.9], "Si98": [-2.68, 1.72, -1.85], "O166": [-0.99, 1.78, 3.13], "O197": [1.74, -2.85, 1.79], "Si89": [-0.15, -0.2, -3.89], "O170": [-3.05, -2.31, 1.22], "O205": [-1.13, 3.64, 1.28], "Si117": [-0.14, 4.05, 0.0]}, "PBEsol's initial-state changes of the near atoms' lines, with no hole, eV": {"O161 1s": 0.29, "Si109 2p": -0.22, "Si101 2p": 0.3, "Si119 2p": 0.68, "Si137 2p": 0.23, "O186 1s": 0.03, "Si97 2p": 0.25, "O179 1s": 0.24, "Si118 2p": 0.45, "Si100 2p": 0.16, "Si98 2p": 0.22, "O166 1s": 0.22, "O197 1s": -0.01, "Si89 2p": -0.06, "O170 1s": 0.13, "O205 1s": 0.02, "Si117 2p": -0.02}}, {"charge": "−1", "net_spin_moment_mu_B": 1, "Fermi levels at which our DFT code's HSE06 has it lowest of the charges that stayed at the defect, in eV over the valence edge of Si where that layer comes nearest, in a gap of 1.13 eV": [1.12, 1.13], "place": "1.0 Å into the Si from interface 1", "new_bonds_angstrom": {"Si119–O161": 1.67}, "atoms_with_a_hole": [{"atom": "Si119", "which": "2.4 Å from the defect's centre", "place": "0.8 Å into the Si from interface 1", "bonds_angstrom": {"O186": 1.644, "O161": 1.667, "Si117": 2.331, "Si97": 2.382}, "iao_charge": 0.99, "Si 2p shift, eV": {"HSE06": 1.34, "r²SCAN": 1.39, "PBEsol": 1.24}, "parts_of_PBEsol's_shift_eV": {"initial_state": 0.61, "final_state": 0.63}, "change_eV": {"HSE06": 0.69, "r²SCAN": 0.73, "PBEsol": 0.67}, "parts_of_PBEsol's_change_eV": {"initial_state": 0.42, "final_state": 0.25}, "size_check_eV": -0.04}, {"atom": "O161", "which": "1.5 Å from the defect's centre", "place": "0.2 Å into the Si from interface 1", "bonds_angstrom": {"Si137": 1.643, "Si119": 1.667}, "bond_angles_degrees": [120], "iao_charge": -0.9, "O 1s shift, eV": {"HSE06": -1.42, "r²SCAN": -1.43, "PBEsol": -1.34}, "parts_of_PBEsol's_shift_eV": {"initial_state": -0.18, "final_state": -1.16}, "change_eV": {"HSE06": -0.33, "r²SCAN": -0.33, "PBEsol": -0.24}, "parts_of_PBEsol's_change_eV": {"initial_state": -0.15, "final_state": -0.09}, "size_check_eV": -0.04}, {"atom": "Si117", "which": "3.9 Å from the defect's centre", "place": "1.1 Å into the Si from interface 1", "bonds_angstrom": {"O205": 1.679, "Si113": 2.299, "Si106": 2.319, "Si119": 2.331}, "iao_charge": 0.46, "Si 2p shift, eV": {"HSE06": 0.14, "r²SCAN": 0.19, "PBEsol": 0.16}, "parts_of_PBEsol's_shift_eV": {"initial_state": -0.21, "final_state": 0.37}, "change_eV": {"HSE06": -0.53, "r²SCAN": -0.51, "PBEsol": -0.45}, "parts_of_PBEsol's_change_eV": {"final_state": -0.02}, "size_check_eV": -0.05}], "near_atoms_angstrom": {"O161": [-0.13, 1.22, 0.83], "Si101": [-1.28, -0.28, -1.67], "Si109": [1.17, -1.91, 0.01], "Si119": [1.17, 2.05, 0.19], "Si137": [-1.33, 2.04, 1.6], "O197": [2.08, -2.17, 1.39], "O186": [2.24, 2.17, 1.43], "Si97": [2.48, 1.64, -1.76], "O179": [-2.84, 1.58, 1.24], "Si98": [-2.72, 1.62, -1.93], "Si89": [-0.21, -0.21, -3.75], "Si118": [-0.23, -3.76, -0.02], "Si100": [2.58, -2.07, -1.85], "O166": [-1.07, 1.82, 3.17], "Si117": [-0.18, 3.93, -0.12], "O205": [-1.12, 3.61, 1.24], "Si102": [-2.87, -2.02, -1.9]}, "PBEsol's initial-state changes of the near atoms' lines, with no hole, eV": {"O161 1s": -0.15, "Si101 2p": -0.65, "Si109 2p": -0.38, "Si119 2p": 0.42, "Si137 2p": -0.12, "O197 1s": -0.3, "O186 1s": -0.22, "Si97 2p": 0.04, "O179 1s": -0.07, "Si98 2p": -0.35, "Si89 2p": -0.45, "Si118 2p": -0.35, "Si100 2p": -0.38, "O166 1s": -0.05, "O205 1s": -0.28, "Si102 2p": -0.44}}], "agreement_of_the_functionals_on_the_changes": {"margin": 0.1, "all methods": {"on_each_atom's_sign": {"agree": 7, "disagree": 0, "too_close_to_tell": 1}, "on_each_pair's_order": {"agree": 27, "disagree": 0, "too_close_to_tell": 1}}, "r²SCAN against HSE06": {"on_each_atom's_sign": {"agree": 7, "disagree": 0, "too_close_to_tell": 1}, "on_each_pair's_order": {"agree": 27, "disagree": 0, "too_close_to_tell": 1}, "mean_difference": -0.00125, "mean_absolute_difference_as_percent_of_the_mean_size": 3.0, "mean_absolute_difference_in_changes_between_atoms_as_percent_of_their_mean_size": 3.5}, "PBEsol against HSE06": {"on_each_atom's_sign": {"agree": 5, "disagree": 0, "too_close_to_tell": 1}, "on_each_pair's_order": {"agree": 15, "disagree": 0}, "mean_difference": 0.00667, "mean_absolute_difference_as_percent_of_the_mean_size": 10.6, "mean_absolute_difference_in_changes_between_atoms_as_percent_of_their_mean_size": 11.0}}, "median minutes for one hole on 32 CPUs, with each functional starting from the last one's orbitals": {"PBEsol": 3.6, "r²SCAN": 4.8, "HSE06": 16.1}, "run_times": ["single points of the ground state in VASP, in PBEsol, then r²SCAN, then HSE06, 4 runs (230 to 231 atoms): 1,434 to 4,812 s each on 32 vCPUs (AMD EPYC, Intel Xeon).", "single points with a core hole in VASP, in PBEsol, then r²SCAN, then HSE06, 19 runs (230 to 231 atoms): 803 to 4,328 s each on 32 vCPUs (AMD EPYC, Intel Xeon)."]}